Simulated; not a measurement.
{"formula": "KAg2PS4", "space_group": "I-42m", "property": "relaxed structure and ground state", "method": {"name": "vdW-DF3-opt2", "program": "VASP 6.6.1", "in_general": "The crystal is relaxed with density functional theory in VASP, a plane-wave PAW code, using vdW-DF3-opt2, a nonlocal van der Waals functional, with spin. DFT starts from a learned potential's guess (PET-MAD or PET-OMat) where that lies near the starting structure, and from the starting structure too where the guess goes far. A few collinear magnetic orders are tried wherever a moment survives, and the relaxation keeps the starting symmetry unless such an order lowers it. All this is at 0 K, for perfectly ordered crystals, without zero-point energy, spin–orbit coupling or a Hubbard U. VASP gives the energies, forces and stresses, and our own optimiser moves the atoms and the cell, with the stress corrected for the finite cutoff."}, "structure": {"cell": {"a": 6.617, "c": 8.096}, "sites": [["K", "2a", 0, 0, 0], ["Ag", "4d", 0, 0.5, 0.25], ["P", "2b", 0, 0, 0.5], ["S", "8i", 0.1839, 0.1839, 0.3581]], "relaxed_in": "vdW-DF3-opt2", "starting_structure": "a measured one from the Crystallography Open Database", "before_relaxation": {"space_group": "I-42m", "cell": {"a": 6.647, "c": 8.169}, "sites": [["K", "2a", 0, 0, 0], ["Ag", "4d", 0, 0.5, 0.25], ["P", "2b", 0, 0, 0.5], ["S", "8i", 0.1813, 0.1813, 0.3602]]}}, "values": {"volume_Å3_per_atom": 22.15, "density_g_per_cm3": 3.88, "formation_energy_eV_per_atom": -0.509, "band_gap_eV": 0.97, "least_direct_gap_eV": 1.57, "magnetic_order": "none"}, "measured": ["Measured at an unlisted temperature: a = 6.647 Å and c = 8.169 Å (Wu and Bensch, Journal of Solid State Chemistry, 2008; COD 1509658). The relaxed volume is 1.8% smaller. In the measured cell, the relaxed fractional coordinates put every atom within 0.03 Å of its measured place."], "notes_on_the_results": {"notes": ["Relaxed KAg₂PS₄: space group I-42m, 8 atoms in the primitive cell, 22.15 Å³ per atom, 3.88 g/cm³", "Neighbours: K has 8 S (4 at 3.17 and 4 at 3.37 Å) [KS₈ triangular dodecahedron]. Ag has 4 S at 2.57 Å [AgS₄, with angles of 97 and 140°]. P has 4 S at 2.07 Å. S has 1 P at 2.07 Å, 2 Ag at 2.57 Å and 2 K at 3.17 and 3.37 Å. The shortest K–Ag distance is 3.88 Å.", "Formation energy: −0.509 eV per atom, from bcc K (space group Im-3m), fcc Ag (space group Fm-3m), black P (space group Cmce; measured enthalpies start from red P or else from white P, which lies higher) and orthorhombic S₈ (space group Fddd).", "Magnetism: no moments survive from a start with parallel spins.", "Band gap (vdW-DF3-opt2): 0.97 eV, indirect, from the zone-boundary point k = (0, 0, 1) to Γ. The least direct gap is 1.57 eV, at the zone-boundary point k = (0, 0, 1). Here k is in the reciprocal axes of the conventional cell."]}, "run_times": {"this_calculation": ["VASP, vdW-DF3-opt2 single point, 2 runs (8 atoms): 29 s (3×3×3 k-mesh, spin-polarised, light settings) and 43 s (5×5×5 k-mesh) on 16 vCPUs (Intel Xeon).", "The learned potential PET-OMat, finite-difference Hessian to precondition DFT's relaxation (8 atoms): 9 s on 4 vCPUs (AMD EPYC).", "VASP, vdW-DF3-opt2 relaxation (8 atoms, 3×3×3 k-mesh, 3 steps): 83 s on 16 vCPUs (Intel Xeon).", "VASP, vdW-DF3-opt2 single point with band energies (8 atoms, 75 k-points, bands at 73 k-points): 92 s on 16 vCPUs (AMD EPYC).", "Together these used 66 vCPU-minutes."]}}